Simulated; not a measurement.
{"formula": "Mg2RhZn", "space_group": "Cmcm", "property": "surface energy and work function", "of": {"face": "(1 0 0)", "termination": "Mg, with RhZn at 1.47 Å beneath it as cut"}, "method": {"name": "r²SCAN on a slab", "program": "dft", "known_error": "In our r²SCAN tests, work functions were 0.2 eV too low on average and up to 0.7 (37 faces of 16 crystals), and five elements' mean surface energies within 21% of measurement; compounds' are untested."}, "notes": ["The surface stress is rough: in our test on one face of a metal, it went from 0.8 to 1.9 N/m with the mesh and the thickness.", "The cut breaks 24.3 Mg–Zn (3.01 Å), 12.1 Mg–Mg (2.98 Å) and 12.1 Mg–Rh (2.80 Å) bonds per nm², for the two new faces together.", "The slab is bare and stoichiometric. A learned potential (PET-OMat) chose its cut and starting positions, from which r²SCAN relaxed it. A reconstruction may have been missed, and no other thickness was tried."], "values": {"surface_energy_J_per_m2": 0.97, "work_function_eV": 3.26, "tensile_surface_stress_averaged_over_directions_N_per_m": 1.3, "outer_atoms_move_out_from_slab_middle_A": {"Mg": -0.13}}, "structure": {"cell": {"a": 8.041, "b": 6.764, "c": 4.872}, "sites": [["Mg", "8g", 0.1827, 0.3477, 0.25], ["Rh", "4c", 0, 0.6769, 0.25], ["Zn", "4a", 0, 0, 0]], "relaxed_in": "r²SCAN", "starting_structure": "a calculated one from the Open Quantum Materials Database", "slab": {"atoms": 24, "thickness_A": 12.1, "surface_cell": {"a": 4.87, "b": 6.76, "gamma": 90.0}}}, "ground_state": {"method": "r²SCAN", "program": "dft", "energy_above_hull_meV_per_atom": 0, "magnetic_order": "none"}, "run_times": {"this_property": ["The learned potential PET-OMat, first guess at the structure, which DFT may not use (8 atoms): 7 s on 4 vCPUs (Intel Xeon).", "The learned potential PET-OMat, screening and relaxations of candidate slabs, 3 runs (at most 112 atoms): from 44 s (1 face) to 2.8 min (14 faces) on 16 vCPUs, summing to 5.1 min.", "r²SCAN relaxation in a fixed cell, 5 runs (cell with vacuum): from 20 s (24 atoms, 49 k-points, 4 steps) to 2.5 min (48 atoms, 32 k-points, 4 steps) on 16 vCPUs, summing to 5.0 min.", "r²SCAN single point, 10 runs: from 14 s (24 atoms, 96 k-points, cell with vacuum) to 76 s (48 atoms, 72 k-points, cell with vacuum) on 16 vCPUs, summing to 5.6 min.", "Together these used 4.2 vCPU-hours.", "These runs were for 5 cuts of its faces together."]}}